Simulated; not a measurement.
{"series": "Guests put into the same voids of amorphous TaC, in which only the guest changes", "guest": "La", "host": "amorphous TaC", "what": "One extra La atom, put in turn into each cell's roomiest void and the roomiest that lies 4.5 Å or more from that, and the lowest way that was found out of the place in which it comes to rest. That can be the site of a host atom, which it has pushed away. These are single hops, often uphill or with neighbours moving too, and not a path across the film.", "method": "Plane-wave PAW DFT in our DFT code, in neutral cells at the host's own lattice, with a Gaussian smearing of 0.1 eV and no vibrational terms. r²SCAN relaxed the atoms to about 0.025 eV/Å, and ran climbing-image elastic bands to 0.06, at the one k-point (¼, ¼, ¼) and without the program's default test that a top has only one unstable direction. Its energies are single points with a search for lower electronic states, on a shifted 2×2×2 mesh, with a smooth cutoff centred on 510 eV, and are extrapolated to no smearing. PBEsol and RPBE have the same structures, scaled to the host's volume in that functional, with no relaxation or search of their own, so a very low barrier can come out negative. They start from r²SCAN's state, or for a foreign guest from V to Ni afresh, with a moment on it.", "search": "The learned potential PET-MAD-S 1.6 let the guest fall, up to six times, to any lower state that it found within 2 Å or behind a barrier under 0.3 eV. It then pulled it in up to 16 directions until it rested in a well 2 Å or more away, and relaxed up to six of those paths. r²SCAN ran up to four of the lowest. From r²SCAN's start, another learned potential then made bands to up to 32 points around the guest, and r²SCAN ran up to three of the lowest. Where r²SCAN met a lower start, both searches proposed again from there, for up to six rounds in all. r²SCAN's lowest band from the last start that moves the guest 1.8 Å or more is given, with any that ends in a well preferred.", "definitions": "The solution energy is the cell's with the guest, less the host's and that of an atom of the guest's element. Where the host relaxed to a lower state once the guest was taken out, that state is the reference (host_settled_by_eV). The barrier is the path's top over its start, and the top over the element is the sum of those two. Any settling of the glass along the path counts in its top and end. Where the guest's resting place includes the chief moves of a still lower state, which the same cell reached once a guest was taken out in another run, that one is the reference (host_settled_in_another_run_by_eV). An element's reference is its crystal, relaxed in each functional: double hexagonal close-packed La. A rate is (kT/h) exp(−barrier/kT), with that prefactor assumed, for a guest that is already at the start. It ignores the hop back, and so is no rate of diffusion. Neighbours lie within 0.45 Å of the sum of the two covalent radii. Charges and volumes are Bader's, and are null where the program warned of unstable basins at or beside the guest, and for Be, whose charges proved erratic. Moments are Hirshfeld's, and in a host that is otherwise no magnet a small one on the cell alone may be an artefact. atoms_near lists those within 3.6 Å of the guest, by their x, y and z from it in Å. band is at the one k-point, and gives each image's distance of the guest from its start in Å, and its energy in eV. Of the other bands, an unfinished one was usually stopped as too high, so its top is no saddle, and one to no well ends under 0.05 eV below its top. band's_warnings are the program's own codes. estimated_change_at_a_relaxed_volume_eV comes from the pressures and the bulk modulus, and isn't included in any value.", "lab_check": "This missed its check. It rests on three loose measurements of Cu's activation energy, with a mark of 25% on average. The last probably includes the energy of solution, and our mean top over the element is 58% under it. We found no value that we could use for amorphous Ta–N, Ta–Si–N, Ti–Si–N, W–N or a carbide. In 32 scored cases in metallic glasses the same barrier was on average 53% off, and too low in all. So these single hops' barriers and rates shouldn't be taken for those of long-range diffusion. No solution energy was checked.", "known_errors": "Sites differ, so in nitrides and carbides a case's mean solution energy has a standard error of about 0.24 eV (34% of its typical size), and its mean barrier one of 0.23 eV (18%). In other hosts those are 0.16 eV (26%) and 0.18 eV (16%). A missed path leaves a barrier too high, and a missed site leaves a solution energy too high and usually its barrier too low. A settling of the glass that no run exposed counts as binding, and leaves a solution energy too low. The later rounds of the search lowered the first round's top by over 0.1 eV in 161 of 791 voids. In 5% of hops the motion across the top is chiefly the host's, so the barrier of the guest's own step may differ. In 15 cases, a search twice as hard from another seed moved 90 solution energies by a mean of 0.24 eV (31% of their mean size): 22 down and 14 up by over 0.1 eV, and at worst by 2.0. It moved 88 barriers by a mean of 0.29 eV (22% of their mean size): 22 down and 24 up by over 0.1 eV, and at worst by 2.5. It moved those 15 cases' mean barriers by a mean of 0.16 eV (12% of their mean size). Going from the one k-point to the mesh moved 1309 barriers of voids and vacancies by a mean of 0.05 eV (5% of their mean size), and a 3×3×3 mesh then moved 16 voids' barriers by a mean of 0.02 eV (1% of their mean size). VASP's r²SCAN, on the same structures, differed from 23 barriers by a mean of 0.005 eV (0.5% of their mean size). The test of a top's order left 13 voids' barriers unchanged, 12 of them in metallic glasses. Three more, in trial cells of nitrides, gave no comparison, as the repeat found a lower start. No larger cell was tried.", "the_host": {"cells": "3 periodic cells with no surface, chosen from four or five for a low energy and no strong Bragg peak, though so small a cell can be partly ordered or demixed. Learned potentials quenched them from the melt (NEP89, under 1 GPa, at about 800 K/ps; PET-MAD-S 1.6 at about 400 K/ps). The learned PET-MAD-S 1.6 annealed each briefly and kept whichever of 440 or more local disturbances, swaps of unlike atoms among them, lowered it, and r²SCAN relaxed it to about zero stress. Such a glass can still settle further, and a deposited film can be more porous, less pure or crystalline.", "atoms_in_a_cell": {"C": 56, "Ta": 56}, "in_r²SCAN_without_spin": {"density_g_cm3": 13.17, "one_cell's_rough_bulk_modulus_GPa": 240, "states_at_the_Fermi_level_per_eV_and_atom": 0.29, "mean_Bader_charges_e": {"C": -1.66, "Ta": 1.66}}}, "over_the_voids": {"top_over_the_element_eV": {"count": 5, "mean": {"r²SCAN": 2.14, "PBEsol": 1.58, "RPBE": 2.05}, "r²SCAN's_range": [0.11, 4.09], "r²SCAN's_standard_error": 0.75, "methods'_agreement_beyond_0.05_eV": {"on_each_member's_sign": {"agree": 4, "disagree": 1}, "on_each_pair's_order": {"agree": 10, "disagree": 0}}}}, "voids": [{"cell": 1, "top_over_the_element_eV": {"PBEsol": 2.05, "RPBE": 2.33}, "host_settled_in_another_run_by_eV": {"r²SCAN": 0.82}, "in_r²SCAN": {"start's_distance_from_the_void_Å": 1.5, "at_the_start": {"neighbours": {"C": {"count": 5, "shortest_Å": 2.46, "mean_Å": 2.69}, "Ta": {"count": 12, "shortest_Å": 3.0, "mean_Å": 3.45}}, "charge_e": 1.42, "volume_Å³": 19.8, "moment_μB": 0.0, "atoms_near": "C -0.62 0.13 2.38; C 0.16 -1.78 -1.71; C 2.47 0.51 -0.84; C -2.74 -0.93 0.43; C -0.44 -2.64 1.22; Ta -2.54 0.89 1.32; Ta -0.50 -0.16 -3.10; Ta 0.93 -1.52 2.70; Ta 2.25 -1.28 -2.03; Ta 1.17 -3.16 0.02; Ta 1.31 1.45 2.78; Ta 1.75 1.68 -2.49; Ta 3.33 -0.71 0.73; Ta -1.39 2.65 -1.98; Ta 2.69 2.37 0.31"}, "host_atoms_displaced_over_1_Å_at_the_start": {"C": 2, "Ta": 1}, "rise_in_the_cell's_pressure_on_insertion_GPa": 2.73, "estimated_change_at_a_relaxed_volume_eV": {"solution_energy": -0.23, "barrier": -0.2}, "at_the_top": {"neighbours": {"C": {"count": 5, "shortest_Å": 2.45, "mean_Å": 2.59}, "Ta": {"count": 11, "shortest_Å": 2.9, "mean_Å": 3.43}}, "charge_e": 1.25, "volume_Å³": 19.8, "moment_μB": 0.0, "atoms_near": "C 0.56 -2.08 1.17; C -1.41 -1.51 -1.39; C 2.32 0.70 0.86; C 0.12 2.63 0.59; C -0.11 1.73 -2.16; Ta 0.89 1.49 2.33; Ta -0.46 -0.22 -2.93; Ta 1.96 2.20 -0.60; Ta -2.11 1.92 -1.15; Ta -1.31 -2.76 0.43; Ta 2.32 -1.08 2.01; C 2.74 0.70 -1.99"}, "moving_most_across_the_top": "C, 2.5 Å from the guest", "at_the_end": {"neighbours": {"C": {"count": 4, "shortest_Å": 2.44, "mean_Å": 2.61}, "Ta": {"count": 12, "shortest_Å": 3.16, "mean_Å": 3.6}}, "charge_e": 1.47, "volume_Å³": 21.3, "moment_μB": 0.0}, "jump_Å": 3.07, "neighbours_left_behind": 12, "other_atoms_that_moved_over_1_Å": ["Ta 2.7", "C 2.0", "C 1.7", "C 1.2", "Ta 1.1"], "band": [[0.0, 0.0], [0.2, 0.63], [0.2, 0.53], [0.3, 1.38], [0.3, 1.06], [1.2, 1.68], [2.5, 3.23], [3.0, 3.71], [3.0, 3.08], [2.9, 0.52], [3.1, 0.01]], "moved_with_spin": false, "rise_in_the_cell's_pressure_from_start_to_top_GPa": 1.26}}, {"cell": 1, "doubts": ["Some of these results are doubtful; see the notes after them."], "top_over_the_element_eV": {"r²SCAN": 0.11, "PBEsol": -0.25}, "host_settled_by_eV": {"r²SCAN": 2.1}, "in_r²SCAN": {"start's_distance_from_the_void_Å": 0.5, "at_the_start": {"neighbours": {"C": {"count": 9, "shortest_Å": 2.5, "mean_Å": 2.86}, "Ta": {"count": 12, "shortest_Å": 2.97, "mean_Å": 3.37}}, "charge_e": 1.38, "volume_Å³": 18.1, "moment_μB": 0.0, "atoms_near": "C 1.56 1.31 1.46; C -1.52 2.10 -0.50; C 0.61 -1.96 1.67; C -2.40 0.99 -0.53; C -1.78 0.58 2.02; Ta 2.92 0.53 -0.01; C 1.82 1.87 -1.45; Ta -2.83 -0.70 0.69; Ta -1.42 1.14 -2.49; C 2.66 -0.99 -1.34; C 0.73 -2.87 -1.10; C -2.11 -2.23 -0.96; Ta 1.92 -0.53 2.57; Ta -0.81 -3.16 0.44; Ta -0.09 1.59 2.94; Ta -1.00 -1.30 2.92; Ta -0.44 -1.91 -2.72; Ta 1.68 0.24 -2.90"}, "host_atoms_displaced_over_1_Å_at_the_start": {"C": 7, "Ta": 2}, "rise_in_the_cell's_pressure_on_insertion_GPa": 1.48, "estimated_change_at_a_relaxed_volume_eV": {"solution_energy": -0.09, "barrier": -0.21}, "at_the_top": {"neighbours": {"C": {"count": 5, "shortest_Å": 2.35, "mean_Å": 2.54}, "Ta": {"count": 13, "shortest_Å": 3.0, "mean_Å": 3.52}}, "charge_e": 1.41, "volume_Å³": 19.6, "moment_μB": 0.0}, "moving_most_across_the_top": "the guest", "at_the_end": {"neighbours": {"C": {"count": 7, "shortest_Å": 2.36, "mean_Å": 2.72}, "Ta": {"count": 12, "shortest_Å": 2.96, "mean_Å": 3.47}}, "charge_e": 1.41, "volume_Å³": 19.3, "moment_μB": 0.0}, "jump_Å": 1.94, "neighbours_left_behind": 8, "other_atoms_that_moved_over_1_Å": [], "band": [[0.0, 0.0], [0.1, 0.21], [0.6, 1.11], [1.1, 1.93], [1.5, 2.06], [1.9, 2.04], [1.9, 2.01]], "other_bands'_tops_eV": ["3.48", "2.06 (to no well)"], "moved_with_spin": false, "rise_in_the_cell's_pressure_from_start_to_top_GPa": 1.71}, "notes_on_the_results": {"doubts": ["The end lies under 0.05 eV below the top, on the band or in the single points, so the guest may fall straight back.", "The host settled by 2.1 eV around this guest, so its cell is no longer quite the one that other guests met."]}}, {"cell": 2, "doubts": ["Some of these results are doubtful; see the notes after them."], "top_over_the_element_eV": {"r²SCAN": 4.09, "PBEsol": 3.29, "RPBE": 3.81}, "in_r²SCAN": {"start's_distance_from_the_void_Å": 0.5, "at_the_start": {"neighbours": {"C": {"count": 7, "shortest_Å": 2.4, "mean_Å": 2.67}, "Ta": {"count": 12, "shortest_Å": 2.73, "mean_Å": 3.2}}, "charge_e": 1.14, "volume_Å³": 16.7, "moment_μB": 0.0, "atoms_near": "C -0.48 -0.02 -2.35; C -0.41 -0.88 2.29; C -0.04 -2.40 -0.98; C 1.24 2.25 0.70; Ta 0.86 1.67 -1.97; C -2.45 -1.24 0.26; C -2.28 1.76 0.06; Ta 0.80 1.23 2.51; Ta -0.88 -2.61 0.99; C 2.49 0.28 -1.51; Ta -2.05 0.61 2.04; Ta 1.34 -1.35 -2.35; Ta -1.88 -1.60 -1.77; Ta -0.77 3.19 0.36; Ta -1.95 1.57 -2.15; Ta 3.29 -0.05 0.44; Ta 1.51 -1.79 2.41; C 1.57 3.08 -0.41"}, "host_atoms_displaced_over_1_Å_at_the_start": {"C": 1}, "rise_in_the_cell's_pressure_on_insertion_GPa": 2.63, "estimated_change_at_a_relaxed_volume_eV": {"solution_energy": -0.12, "barrier": -0.08}, "at_the_top": {"neighbours": {"C": {"count": 7, "shortest_Å": 2.4, "mean_Å": 2.65}, "Ta": {"count": 12, "shortest_Å": 2.77, "mean_Å": 3.19}}, "charge_e": 1.16, "volume_Å³": 16.4, "moment_μB": 0.0}, "moving_most_across_the_top": "C, 2.5 Å from the guest", "at_the_end": {"neighbours": {"C": {"count": 6, "shortest_Å": 2.41, "mean_Å": 2.59}, "Ta": {"count": 9, "shortest_Å": 2.97, "mean_Å": 3.2}}, "charge_e": 1.33, "volume_Å³": 17.7, "moment_μB": 0.0}, "jump_Å": 3.1, "neighbours_left_behind": 13, "other_atoms_that_moved_over_1_Å": ["C 1.5", "C 1.1"], "band": [[0.0, 0.0], [0.1, 0.92], [0.1, 0.32], [0.3, -0.43], [0.6, -0.61], [1.5, -0.09], [2.5, -0.88], [2.9, -1.24], [2.9, -1.4], [3.0, -1.5], [3.1, -1.72]], "other_bands'_tops_eV": ["1.36", "1.97 (unfinished)", "2.52 (unfinished)"], "moved_with_spin": false, "rise_in_the_cell's_pressure_from_start_to_top_GPa": 0.8}, "notes_on_the_results": {"doubts": ["The motion across the top is chiefly that of other atoms, so the barrier of the hopping atom's own step may differ."]}}, {"cell": 2, "took_the_site_of_a_host_atom": "Ta", "no_barrier": "The search confirmed no path to another well. That sets no bound on its barrier.", "in_r²SCAN": {"start's_distance_from_the_void_Å": 2.0, "at_the_start": {"neighbours": {"C": {"count": 8, "shortest_Å": 2.52, "mean_Å": 2.71}, "Ta": {"count": 16, "shortest_Å": 3.21, "mean_Å": 3.66}}, "charge_e": 1.66, "volume_Å³": 18.3, "moment_μB": 0.0}, "host_atoms_displaced_over_1_Å_at_the_start": {"Ta": 1}, "rise_in_the_cell's_pressure_on_insertion_GPa": 3.92, "estimated_change_at_a_relaxed_volume_eV": {"solution_energy": -0.27}}}, {"cell": 3, "top_over_the_element_eV": {"PBEsol": 0.15, "RPBE": 0.69}, "in_r²SCAN": {"start's_distance_from_the_void_Å": 0.5, "at_the_start": {"neighbours": {"C": {"count": 9, "shortest_Å": 2.65, "mean_Å": 2.81}, "Ta": {"count": 13, "shortest_Å": 3.13, "mean_Å": 3.52}}, "charge_e": 1.58, "volume_Å³": 18.8, "moment_μB": 0.0}, "host_atoms_displaced_over_1_Å_at_the_start": {"C": 4, "Ta": 3}, "rise_in_the_cell's_pressure_on_insertion_GPa": 3.55, "estimated_change_at_a_relaxed_volume_eV": {"solution_energy": -0.24, "barrier": -0.15}, "at_the_top": {"neighbours": {"C": {"count": 8, "shortest_Å": 2.4, "mean_Å": 2.75}, "Ta": {"count": 11, "shortest_Å": 2.94, "mean_Å": 3.52}}, "charge_e": 1.48, "volume_Å³": 19.4, "moment_μB": 0.0, "atoms_near": "C -0.94 1.28 -1.79; C 0.68 -2.23 0.76; C -0.24 1.04 2.27; C -1.88 1.51 -0.74; C 0.58 2.09 1.82; C 2.69 -0.12 1.12; Ta 1.23 -0.85 2.53; Ta -0.01 -0.33 -3.00; Ta 2.46 -1.75 -0.35; Ta -1.50 2.51 1.14; C -2.39 -1.59 1.35; C 1.16 -1.96 -2.23; Ta -1.89 -0.16 2.85; Ta -0.10 -3.29 -1.01"}, "moving_most_across_the_top": "the guest", "at_the_end": {"neighbours": {"C": {"count": 7, "shortest_Å": 2.44, "mean_Å": 2.65}, "Ta": {"count": 11, "shortest_Å": 3.02, "mean_Å": 3.33}}, "charge_e": 1.45, "volume_Å³": 18.2, "moment_μB": 0.0}, "jump_Å": 2.92, "neighbours_left_behind": 15, "other_atoms_that_moved_over_1_Å": ["C 1.3", "C 1.1"], "band": [[0.0, 0.0], [0.0, 0.23], [0.1, 0.67], [0.3, 1.55], [0.8, 2.73], [1.3, 3.72], [2.0, 4.23], [2.4, 3.99], [2.8, 3.58], [2.9, 3.43]], "other_bands'_tops_eV": ["4.23"], "moved_with_spin": false, "rise_in_the_cell's_pressure_from_start_to_top_GPa": 1.01}}, {"cell": 3, "doubts": ["Some of these results are doubtful; see the notes after them."], "top_over_the_element_eV": {"PBEsol": 2.64, "RPBE": 3.23}, "in_r²SCAN": {"start's_distance_from_the_void_Å": 0.7, "at_the_start": {"neighbours": {"C": {"count": 7, "shortest_Å": 2.44, "mean_Å": 2.63}, "Ta": {"count": 12, "shortest_Å": 2.79, "mean_Å": 3.42}}, "charge_e": 1.15, "volume_Å³": 17.6, "moment_μB": 0.0, "atoms_near": "C 2.08 -1.11 -0.64; C -0.74 -1.57 -1.75; C -0.67 -2.30 -0.57; C 1.99 -0.19 -1.74; C -1.21 1.88 1.60; C 1.79 1.10 1.80; Ta -2.47 1.16 -0.57; C -0.74 2.54 -1.17; Ta 0.68 2.73 0.91; Ta 1.01 1.59 -2.36; Ta -1.72 -1.79 1.83; Ta 0.02 0.52 3.06; Ta 1.19 -2.85 0.37; Ta 3.16 0.87 -0.21; C -3.40 -0.71 0.43; C 2.11 2.77 -0.67; Ta -0.92 -0.48 -3.40"}, "host_atoms_displaced_over_1_Å_at_the_start": {"C": 2}, "rise_in_the_cell's_pressure_on_insertion_GPa": 4.07, "estimated_change_at_a_relaxed_volume_eV": {"solution_energy": -0.32, "barrier": 0.06}, "at_the_top": {"neighbours": {"C": {"count": 7, "shortest_Å": 2.41, "mean_Å": 2.79}, "Ta": {"count": 11, "shortest_Å": 2.75, "mean_Å": 3.32}}, "charge_e": 1.11, "volume_Å³": 18.6, "moment_μB": 0.0, "atoms_near": "C 2.27 -0.77 -0.29; C -0.75 -2.35 0.22; C 2.16 0.12 -1.43; C -0.91 -1.85 -1.78; Ta -2.29 1.52 -0.12; Ta 1.42 -2.56 0.74; Ta 0.69 2.76 1.02; Ta 1.14 1.90 -2.07; C -0.61 2.85 -0.88; C -1.17 2.21 1.89; Ta -1.54 -1.50 2.31; C 1.92 1.41 2.07; Ta -2.72 -1.65 -0.73; Ta -0.78 -0.16 -3.17; Ta 0.15 0.88 3.30; C -3.33 -0.34 0.94; Ta 3.29 1.21 0.12"}, "moving_most_across_the_top": "C, 6.4 Å from the guest", "at_the_end": {"neighbours": {"C": {"count": 6, "shortest_Å": 2.43, "mean_Å": 2.62}, "Ta": {"count": 14, "shortest_Å": 3.0, "mean_Å": 3.58}}, "charge_e": 1.39, "volume_Å³": 19.1, "moment_μB": 0.0}, "jump_Å": 2.9, "neighbours_left_behind": 11, "other_atoms_that_moved_over_1_Å": ["C 2.0", "Ta 2.0", "Ta 1.8"], "band": [[0.0, 0.0], [0.2, 0.51], [0.5, 0.6], [0.6, -0.03], [0.5, -0.81], [0.6, -0.88], [0.8, 0.01], [1.8, 0.17], [2.5, -0.15], [2.9, 0.01], [2.9, 0.25]], "band's_warnings": ["neb_end_point"], "moved_with_spin": false, "rise_in_the_cell's_pressure_from_start_to_top_GPa": -0.39}, "notes_on_the_results": {"doubts": ["The motion across the top is chiefly that of other atoms, so the barrier of the hopping atom's own step may differ.", "Between its ends the band dips 0.9 eV below both, so the barrier isn't that of leaving the lowest state on the way."]}}], "run_times": ["a search for paths on the learned potential PET-MAD-S 1.6 (113 atoms): 5,465 s on 16 vCPUs (AMD EPYC).", "r²SCAN relaxations and elastic bands in our DFT code, for a guest in a void, 11 runs (113 atoms): 13 to 182 s each on one H100.", "searches for saddles and their ends with a learned potential, and not DFT, 7 runs (113 atoms): 5 to 72 s each on one shared H100.", "searches for lower electronic states, and single points in r²SCAN, PBEsol and RPBE, in our DFT code, 8 runs (112 to 113 atoms): 33 to 110 s each on one H100.", "a search for paths on the learned potential PET-MAD-S 1.6, 2 runs (113 atoms): 612 to 944 s each on 4 vCPUs (AMD EPYC, Intel Xeon).", "r²SCAN relaxation of an element's crystal in our DFT code (4 atoms): 338 s on 8 vCPUs (AMD EPYC).", "PBEsol relaxation of an element's crystal in our DFT code (4 atoms): 19 s on 8 vCPUs (AMD EPYC).", "RPBE relaxation of an element's crystal in our DFT code (4 atoms): 20 s on 8 vCPUs (AMD EPYC).", "searches for lower electronic states, and single points in r²SCAN, PBEsol and RPBE, in our DFT code, 2 runs (112 atoms): 33 to 38 s each on one H200."]}